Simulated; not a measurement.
{"formula": "KHgCoCl5", "space_group": "C2/c", "property": "magnetic ground state among collinear orders", "method": {"name": "r²SCAN+U+rVV10 (U = 2.3 eV on Co)", "program": "dft", "known_error": "On oxides and halides with a U in our tests, it told rightly whether a magnet has a net moment or is an antiferromagnet in 158 of 184, missed measured ordered moments by 0.3 μB on average, and gave an order to 10 of 11 that really have none. Its competing phases and elements may have used any of our builds. Put on one zero, their energies agreed within 0.13 meV per atom in nine of ten, but about one magnetic run in fifty ended in another state."}, "notes": ["The moments are spins alone, and a site's is that within a sphere whose radius is about 0.4 of its atom's shortest bond.", "A label such as Cl2 counts that element's sites, in the structure's order.", "The values with spin–orbit coupling rest on a further run, with no atom moved and the spins started along c. All the others leave it out.", "In our tests on five chlorides and bromides, the gap in r²SCAN with a U was up to 1.5 eV too narrow."], "caution": "Some of these results are doubtful; see the notes after them.", "structure": {"cell": {"a": 8.693, "b": 11.793, "c": 8.97, "beta": 111.66}, "sites": [["K", "4e", 0, 0.3564, 0.25], ["Hg", "4a", 0, 0, 0], ["Co", "4e", 0, 0.6832, 0.25], ["Cl", "4e", 0, 0.0917, 0.25], ["Cl", "8f", 0.1291, 0.2091, 0.622], ["Cl", "8f", 0.1746, 0.4276, 0.9502]], "relaxed_in": "r²SCAN+U+rVV10 (U = 2.3 eV on Co)", "starting_structure": "a calculated one from the Alexandria database"}, "values": {"magnetic_order": "antiferromagnetic", "kind_of_order_is_decided_in_this_method": true, "net_moment_μB_per_formula_unit": 0.0, "site_moments_μB": {"Co": [2.58, -2.58], "Cl2": [0.04, -0.04], "Cl3": [0.04, -0.04]}, "with_spin_orbit": {"sizes_of_spin_moments_μB": {"Co": 2.58}}, "without_it_on_the_same_k_points": {"sizes_of_spin_moments_μB": {"Co": 2.58}}, "list_of_orders": [{"order": "the ground state's order (spins opposed in all of the Co–Co pairs at 5.21 Å and none at 6.23 Å)", "energy_meV_per_magnetic_atom": -0.8}, {"order": "spins opposed in half of the Co–Co pairs at 5.21 Å and half at 6.23 Å", "energy_meV_per_magnetic_atom": -0.6}, {"order": "spins opposed in none of the Co–Co pairs at 5.21 Å and half at 6.23 Å", "energy_meV_per_magnetic_atom": -0.6}, {"order": "spins opposed in none of the Co–Co pairs at 5.21 Å and all at 6.23 Å", "energy_meV_per_magnetic_atom": -0.6}, {"order": "parallel spins", "energy_meV_per_magnetic_atom": 0}]}, "ground_state": {"method": "r²SCAN+U+rVV10", "program": "dft", "energy_above_hull_meV_per_atom": 41}, "notes_on_the_results": {"notes": ["By their coarse meshes of k-points, the list's energies can be several meV off.", "The lowest orders that were compared lie within 1 meV per magnetic atom of each other, so in this method the crystal would order only below about 10 K, if at all, unless other pairs of spins couple more strongly.", "Spins are opposed in all of the Co–Co pairs at 5.21 Å and in none at 6.23 Å. The spins form alternating (100) layers, 4.0 Å apart.", "This is the lowest state found from 11 collinear starts. The list's distances and energies, per Co, are from rougher runs with fewer k-points, on the structure relaxed from parallel spins. With the full k-points, and relaxed only where that promised a gain, this state lies 0.8 meV per Co below parallel spins. Relaxing this order promised next to no gain, so its structure is the one to which the parallel start relaxed. The list leaves out further states, from −0.4 up.", "The electrons with a U may settle in several states, and this is the lowest that a search found in this cell."]}}